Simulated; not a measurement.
{"material": "amorphous Ge₂₆Ag₇Te₄₃Se₂₄", "nominal_atomic_percent": {"Ag": 7.0, "Ge": 26.0, "Se": 24.0, "Te": 43.0}, "how_its_cells_were_made": "The learned potential PET-MAD-S 1.6 cooled 6 melts of about 100 atoms (starting temperature 900 to 1100 K) at 6.8 to 8.3 K/ps, under 1 GPa and with its pressure corrected to DFT's, to 45% of their starting temperature, and then to 300 K in a few ps. VASP, in r²SCAN+rVV10 without spin, then relaxed each glass's atoms and volume at 0 K. The melts were cooled under a load, which was chosen to bring six trial glasses near their measured densities. So fast a quench leaves more disorder than a real glass has, and the composition may really crystallise or unmix.", "cell": "Number 4 of 6. One cell's values scatter about the glass's.", "atoms_in_the_cell": {"Ag": 8, "Ge": 26, "Se": 24, "Te": 43}, "structure": {"method": "A learned potential's quench, last relaxed in r²SCAN+rVV10 by our DFT code.", "cubic_cell_side_angstrom": 14.505, "positions_angstrom": {"Ag": [[1.07, 4.26, 11.03], [4.36, 1.57, 11.23], [2.07, 6.35, 9.32], [8.56, 14.05, 4.25], [9.31, 2.62, 4.61], [3.3, 3.94, 4.5], [5.45, 12.6, 1.14], [10.59, 12.67, 7.28]], "Ge": [[4.69, 7.31, 2.04], [12.33, 12.35, 10.24], [12.08, 6.34, 2.18], [11.87, 0.11, 2.96], [13.13, 9.91, 4.17], [13.54, 9.99, 7.66], [10.71, 0.94, 12.46], [4.66, 4.11, 14.46], [2.55, 12.23, 3.17], [8.82, 6.36, 7.07], [6.16, 9.77, 11.73], [10.01, 8.74, 4.58], [6.32, 1.94, 2.37], [6.77, 3.56, 8.19], [0.47, 0.24, 1.1], [2.11, 10.08, 6.96], [14.02, 3.19, 3.37], [4.63, 6.46, 11.82], [4.93, 12.01, 5.46], [9.75, 9.36, 11.97], [7.91, 14.3, 10.05], [14.27, 0.42, 11.8], [0.98, 10.28, 3.4], [14.24, 3.72, 7.18], [3.11, 2.79, 7.05], [12.02, 6.22, 12.4]], "Se": [[6.53, 5.61, 7.01], [4.05, 9.65, 10.62], [8.74, 10.43, 13.96], [5.32, 4.2, 12.19], [12.8, 4.41, 11.12], [4.89, 1.82, 0.45], [0.98, 9.11, 8.87], [14.1, 2.03, 5.45], [13.71, 5.54, 3.81], [9.46, 6.22, 9.33], [8.56, 8.65, 6.59], [4.53, 3.33, 9.02], [12.64, 1.41, 10.27], [11.51, 10.5, 8.81], [6.23, 14.23, 3.05], [7.27, 1.55, 11.45], [10.89, 0.53, 5.05], [6.1, 5.57, 1.1], [4.37, 10.6, 7.34], [13.99, 13.57, 3.09], [6.2, 7.79, 13.1], [8.03, 9.71, 10.28], [2.58, 13.24, 1.06], [4.6, 10.99, 3.31]], "Te": [[7.35, 12.36, 6.27], [3.74, 9.18, 0.43], [12.3, 8.94, 1.85], [8.46, 3.8, 10.18], [12.69, 13.9, 13.64], [9.46, 6.64, 12.67], [11.02, 11.39, 4.73], [0.81, 11.3, 12.89], [1.72, 1.95, 12.68], [6.01, 3.65, 4.32], [10.11, 12.96, 1.86], [7.23, 1.66, 6.37], [4.29, 13.26, 11.56], [0.71, 12.75, 10.49], [2.05, 4.62, 0.28], [12.83, 8.07, 6.04], [2.11, 8.46, 4.91], [9.79, 13.05, 11.47], [1.81, 5.31, 6.71], [2.96, 13.79, 5.25], [6.42, 11.98, 13.16], [8.87, 0.27, 0.06], [9.44, 0.57, 8.12], [6.22, 7.84, 4.15], [13.13, 5.32, 0.05], [5.87, 12.95, 9.16], [4.76, 7.48, 9.4], [10.54, 4.93, 5.7], [13.33, 8.14, 11.27], [7.86, 9.74, 3.0], [12.33, 2.29, 1.57], [2.06, 6.58, 12.3], [1.17, 2.34, 8.9], [9.57, 5.85, 2.67], [12.01, 4.75, 8.22], [12.61, 10.45, 12.61], [0.98, 9.06, 1.06], [1.88, 2.44, 2.49], [13.03, 14.3, 8.3], [0.36, 12.0, 6.54], [2.52, 6.13, 2.82], [8.75, 2.63, 1.62], [8.85, 8.03, 0.85]]}}, "density": {"method": "The volume that VASP's r²SCAN+rVV10 gave after the learned potential's quench.", "known_error": "It was about 4% under the measured density in 32 chalcogenide glasses and films.", "g_per_cm3": 5.51}, "thermal_conductivity": {"method": "Calculated by the harmonic theory of Allen and Feldman, in r²SCAN+rVV10 without spin, by our plane-wave PAW DFT code. That relaxed the cell's atoms again at its volume, to 0.003 eV/Å, and found its force constants by perturbation theory, at 420 eV and Γ. They were interpolated to 4×4×4 wavevectors. The long-ranged forces of the Born charges are left out in this cell, where the filled and empty levels at that k-point, which may be a defect's, lie within 0.5 eV, and the levels there are smeared by 0.05 eV. A mode's diffusivity sums its couplings to the others by the heat flux, and we gave that sum's delta function a Gaussian's standard deviation of 0.32 meV, which is four spacings of the lower half of the modes. The modes have Bose–Einstein statistics, and the structure is frozen at every temperature. Anharmonicity, the long free paths of sound waves, any electrons' heat and a film's interfaces are left out.", "known_error": "It usually reads low, and it failed its check on changes. For about 35 chalcogenide glasses and films at room temperature, it gave a median of about 0.75 of the measured value, and 0.6 to 1.15 for eight in ten. Most bulk selenides read about 0.7, as did Ge₂Sb₂Te₅, the best-measured film, while one laboratory's films and two Te-rich glasses mostly read high. It followed the changes among bulk Ge–Ga–Se glasses, but among like tellurides it did worse than assuming none. Other temperatures are unchecked, and many such glasses soften or crystallise below 600 K.", "at_300_k_w_per_m_k": 0.156, "along_x_y_and_z_at_300_k_w_per_m_k": [0.168, 0.144, 0.157], "by_temperature_w_per_m_k": {"100 K": 0.146, "150 K": 0.152, "200 K": 0.155, "250 K": 0.156, "300 K": 0.156, "400 K": 0.157, "500 K": 0.157, "600 K": 0.158}}, "run_times": ["r²SCAN+rVV10 relaxation, perturbation theory and Allen–Feldman sums in our DFT code (101 atoms): 4,216 s on 16 vCPUs (AMD EPYC)."]}